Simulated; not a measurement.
{"formula": "Ca2Pt2In3Ge", "space_group": "Cm", "property": "Bader charges", "method": {"name": "r²SCAN, with Bader's analysis of the density", "program": "our DFT code", "known_error": "In our tests on over 100 crystals, our DFT code's and VASP's mean charges of an element differed by 0.01 e in the median, and by about 0.3 e at most, in perchlorates, where our DFT code's match a calculation with all the electrons."}, "notes": ["Sites are numbered by element in the order of the structure's list, and are given only where an element's atoms differ by 0.05 e or more.", "A Bader charge is not an oxidation state: in a salt it's usually smaller, and in an alloy it also counts how the atoms share the space.", "Our own script averages the atoms' charges, and gives any maximum of the density on a bond between two like atoms of a non-metal or metalloid to those atoms.", "Electrons between the atoms, as in an electride, count as an atom's unless the density has a maximum there.", "The values leave out spin–orbit coupling."], "values": {"mean_charges_e": {"Ca": 1.4, "Pt": -1.49, "In": 0.13, "Ge": -0.18}, "charges_of_unlike_sites_e": {"Pt1": -1.46, "Pt2": -1.52, "In1": 0.08, "In2": 0.17, "In3": 0.12}, "mean_basin_volumes_Å3": {"Ca": 13.9, "Pt": 26.9, "In": 23.6, "Ge": 20.8}}, "structure": {"cell": {"a": 10.567, "b": 4.403, "c": 7.439, "beta": 91.55}, "sites": [["Ca", "2a", 0, 0, 0], ["Ca", "2a", 0.1474, 0, 0.5253], ["Pt", "2a", 0.2781, 0, 0.9791], ["Pt", "2a", 0.8581, 0, 0.5151], ["In", "2a", 0.4249, 0, 0.2981], ["In", "2a", 0.4446, 0, 0.7012], ["In", "2a", 0.7119, 0, 0.1991], ["Ge", "2a", 0.7216, 0, 0.8049]], "relaxed_in": "r²SCAN", "starting_structure": "a calculated one from the Open Quantum Materials Database"}, "ground_state": {"method": "r²SCAN", "program": "our DFT code", "energy_above_hull_meV_per_atom": 22, "magnetic_order": "none"}, "run_times": {"this_property": ["Our DFT code, r²SCAN single point with Bader charges (8 atoms, 540 k-points): 19 s on 16 vCPUs (AMD EPYC)."]}}